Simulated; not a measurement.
{"kind": "the pinning of a ferroelectric domain wall by a point defect", "material": "Hf₀.₅Zr₀.₅O₂ (ordered, in planes that alternate along c)", "phase": "the polar orthorhombic phase (Pca2₁), with its long axis a, its polar and spacer layers of oxygen stacked along b, and its polar axis c. Its non-polar parent is taken as the cubic fluorite", "condition": "on its own relaxed lattice", "wall": "180° wall on (010), with the tetragonal pattern kept and the polar layers in register", "domains": "B is A under the operation (−a,b,−c) about a cation's site of the cubic fluorite. The tetragonal pattern is the oxygen columns' alternating shift along a.", "route": "As the wall moves, each oxygen stays within its own tetrahedron of cations.", "defect": "Y in place of Hf paired with a vacancy of O, with a charge of +1", "site": "at (0, 0, 0) and (0.25, −0.25, 0.25) of the non-polar parent's cell. The oxygen's site has 3 cation neighbours in A and 3 in B", "method": "Plane-wave PAW DFT at 0 K, with no applied field and no zero-point energy, in our DFT code, whose builds are named with the runs below. The main method is r²SCAN+rVV10, on whose forces the structures were relaxed. The periodic cell has 216 sites and two walls, and is 45 Å long. Its vectors are held at the clean cell's, midway through a step. The defect repeats every 7.3 Å along the wall, one to 53 Å², and every energy is for that area. A uniform background balances its charge, with no correction. Its images make a charged sheet, whose field can attract a wall that is more polarisable than a domain. One wall was put at 4 places, 5.0 Å apart. At each, the defect began on its own site, wherever the switching had carried that, and its diffusion wasn't searched. Deep in a domain the defect lies 13.3 Å or more from either wall. Each time DFT relaxed it, the learned potential PET-MAD then relaxed 11 shaken copies, and DFT tried the lowest other forms that it found, and those from the wall's other places, if any. PET-MAD also relaxed up to 22 starts each time with one nearby oxygen moved by about 1 Å. DFT tried up to three low forms from those, and any like forms from the other places, short of a hop, which lowered none of the structures. Switching carries one part of the defect along, and a wall that leaves it behind wasn't calculated. A wall's stated distance leaves out any slide or lean of under a fifth of a step. At its lowest place, the host's moves and any empty site count from a clean cell whose wall lies only about there, which can shift them by 0.1 Å or more. A climbing elastic band joins each place to the next. It began on the clean wall's path, and on another too where PET-MAD found a lower one from other orders of the moving rows. The values in r²SCAN, PBEsol, LDA and HSE06 are single points on the main method's structures, stretched to each one's own lattice, which tend to agree better than separate relaxations would. At this wall the LDA can favour the form halfway through a step, where it usually has no point. So its barriers, which count from a band's ends, can lie far under its highest climbs, as they did by 21 to 69% in three alloys that are rich in Zr. Our DFT code's energies are on a shifted 2×2×1 k-mesh, at a cutoff of 540 eV (510 in HSE06). Its search for lower electronic states was on for each of those points, which were closed shells, without spin.", "numerical_checks": "For 55 cases in AlN, GaN and ZnO, a cell of 1.5 or 2 times the area, with longer columns, changed 54 bindings by 0.012 eV on average (7% of their mean size, and 0.15 eV at most, though some under 0.04 eV rose by half or more), and one by 0.22 eV, or 46% (GaN's N vacancy with a charge of +3, which took another form in the wider cell). But the barrier through the defect, less the clean wall's, fell in 46 of the 47 that have one, on average by about 100% of its mean size, and in nine enough to change its sign. For three defects in PbTiO₃, at 2.25 times the area, those two changes were 27% and 87%. For six at HfO₂'s Pbca wall, at twice the area, they were 7% and 104%, and for a charged vacancy the second changed sign. At another of HfO₂'s (010) walls three bindings fell by 8 to 38%, most for a charged vacancy that had held the wall partway through a step. So barriers, and such bindings, hold only for the cell that is named. Other walls of fluorites, and the niobates, hadn't been compared so. In 16 cases VASP's bindings on the same structures differed by 4% on average. Three times as many shaken copies changed none of 15 defects in AlN, HfO₂ and PbTiO₃ by over 1 meV, but shakes can miss a lower form altogether. Only fluorites can have had such starts, and the method says if they did. ", "series": ["The 180° wall on (010), with the tetragonal pattern kept and the polar layers in register, moving so that each oxygen stays within its own tetrahedron of cations, in Hf₀.₅Zr₀.₅O₂ (ordered, in planes that alternate along c), on its own relaxed lattice, with a defect at (0, 0, 0) and (0.25, −0.25, 0.25) of the non-polar parent's cell, in a supercell of 216 sites, changing the defect", "The 180° wall on (010), with the tetragonal pattern kept and the polar layers in register, moving so that each oxygen stays within its own tetrahedron of cations, with Y in place of a cation paired with a vacancy of O, with a charge of +1, at (0, 0, 0) and (0.25, −0.25, 0.25) of the non-polar parent's cell, in a supercell of 216 sites, changing the crystal"], "lab_check": "No measured wall energy, barrier or binding energy was found for HfO₂ or ZrO₂, so these values are unchecked. Of the first twelve 180° walls calculated in Hf₀.₅Zr₀.₅O₂, the main method's lowest is the one that is locally Pbca, which is the one that has been imaged (PMC8814215). That is a weak test, since earlier calculations agree. A preprint's line scans find more La at two of HfO₂'s walls than in the domains (arXiv:2603.15041), and our mark, set beforehand, was that La paired with a vacancy binds by over 0.05 eV at more than half of the walls. It does so at four of the six that were calculated, one of them by only 0.07 eV, and the other two give no binding, since the vacancy hops. That too is weak, as it tests only a sign, and our rule for telling a hop was settled after those runs.", "doubts": ["Some of these results are doubtful; see the notes after them."], "frame": "The wall lies in the xy plane, with the domain A above it and B below, and a step moves it upwards, so that B grows. From the non-polar parent, A's cations are shifted against its anions towards +x, and B's towards −x, and at a 90° wall both towards +z as well. A row is a line of atoms along x.", "meanings": "The binding energy is how far the lowest of the wall's places lies below the defect deep in the domain that it prefers. It's about zero or negative for a defect that repels the wall. It's counted from the named site, and another may be far lower even in a domain. The highest climb is the largest rise from any place to a later one as the wall passes, where steps beyond those calculated are taken to have the clean barrier.", "binding_energy_eV": {"r²SCAN+rVV10": 0.501, "r²SCAN": 0.419, "PBEsol": 0.449, "LDA": 0.559, "HSE06": 0.423}, "energy_deep_in_B_less_that_deep_in_A_eV": {"r²SCAN+rVV10": 0.082, "r²SCAN": 0.063, "PBEsol": 0.077, "LDA": 0.111, "HSE06": 0.076}, "clean_wall's_barrier_eV": {"r²SCAN+rVV10": 0.141, "r²SCAN": 0.158, "PBEsol": 0.127, "LDA": 0.08, "HSE06": 0.145}, "highest_climb_to_pass_the_defect_upwards_and_downwards_eV": {"r²SCAN+rVV10": [0.723, 0.641], "r²SCAN": [0.64, 0.577], "PBEsol": [0.665, 0.575], "LDA": [0.78, 0.638], "HSE06": [0.644, 0.568]}, "agreement": "The methods agree on the sign of the defect's binding energy to the wall, and span 25% of the largest value. The methods agree on the sign of the highest climb to pass the defect, in the harder direction, less the clean wall's barrier, and span 31% of the largest value.", "as_the_wall_passes": {"states": ["defect deep in A", "wall 8.3 Å below the pair's middle", "top of band 1", "wall 1.5 Å below the pair's middle", "top of band 2", "wall 6.9 Å above the pair's middle", "defect deep in B"], "energies_eV": {"r²SCAN+rVV10": [0.0, 0.011, 0.042, -0.501, 0.214, 0.115, 0.082], "r²SCAN": [0.0, 0.01, 0.055, -0.419, 0.205, 0.1, 0.063], "PBEsol": [0.0, 0.009, 0.056, -0.449, 0.216, 0.111, 0.077], "LDA": [0.0, 0.009, 0.025, -0.559, 0.221, 0.142, 0.111], "HSE06": [0.0, 0.001, 0.042, -0.423, 0.184, 0.113, 0.076]}}, "in_r²SCAN+rVV10": {"clean_wall_energy_mJ_per_m2": 368, "single_domain": {"lattice_Å": {"a": 5.251, "b": 5.039, "c": 5.063}, "change_of_polarisation_as_the_wall_passes_by_Berry_phases_µC_per_cm2": 107.8}, "deep_in_A": {"Y in place of Hf": {"distances_to_the_nearest_counter_ions_Å": [2.12, 2.13, 2.22, 2.23, 2.29, 2.33, 2.98, 3.46], "Bader_charge": 2.22}, "a vacancy of O": {"distances_of_the_nearest_counter_ions_from_the_empty_site_Å": [2.3, 2.32, 2.36, 3.23]}, "from_the_first_part_to_the_second_Å": [0.76, 1.91, -1.03], "furthest_move_of_a_host_atom": "Hf, by 0.29 Å"}, "deep_in_B": {"Y in place of Hf": {"distances_to_the_nearest_counter_ions_Å": [2.17, 2.22, 2.23, 2.28, 2.31, 2.31, 2.32, 3.5], "Bader_charge": 2.24}, "a vacancy of O": {"distances_of_the_nearest_counter_ions_from_the_empty_site_Å": [2.32, 2.34, 2.39, 3.25]}, "from_the_first_part_to_the_second_Å": [1.82, 2.07, -1.73], "furthest_move_of_a_host_atom": "O, by 0.30 Å"}, "at_the_lowest_of_the_wall's_places": {"Y in place of Hf": {"distances_to_the_nearest_counter_ions_Å": [2.14, 2.22, 2.25, 2.26, 2.34, 2.39, 2.41, 3.62], "Bader_charge": 2.24}, "a vacancy of O": {"distances_of_the_nearest_counter_ions_from_the_empty_site_Å": [2.2, 2.22, 2.5, 2.6]}, "from_the_first_part_to_the_second_Å": [1.31, 1.72, -1.25], "furthest_move_of_a_host_atom": "O, by 0.69 Å"}}, "from_the_last_filled_level_to_the_first_empty_one_on_the_k-mesh_deep_in_A_deep_in_B_and_at_the_lowest_place_eV": {"about": "The charged sheet bends the bands across this cell, which can narrow these by 1 eV or more, and in a squat cell its images can widen them. So they're neither the crystal's gap nor a lone defect's level.", "r²SCAN+rVV10": [3.1, 3.12, 3.76], "HSE06": [4.14, 4.15, 4.8], "with_the_walls_and_no_defect": {"r²SCAN+rVV10": 4.5, "HSE06": 5.62}}, "structure_in_r²SCAN+rVV10": {"about": "The atoms within 3.9 Å of the first-named part of the defect at the lowest of the wall's places, in Å from it.", "atoms": ["Y 0.000 0.000 0.000", "O -1.342 -1.114 1.244", "O 1.373 1.291 1.183", "O 1.398 -1.130 -1.346", "O -1.179 1.223 -1.483", "O 1.286 -1.529 1.212", "O -1.191 -1.604 -1.319", "O -1.269 1.564 1.320", "Zr -2.376 -2.537 0.179", "Zr 2.491 -0.019 2.489", "Zr -2.506 -0.055 -2.487", "Hf 0.015 -2.446 2.547", "Hf 0.193 -2.498 -2.602", "O 0.748 -0.660 3.481", "Zr -2.494 2.651 0.009", "Zr -2.601 -0.036 2.546", "O 1.249 1.139 -3.225", "Zr 2.569 -2.600 0.009", "Zr 2.717 -0.059 -2.524", "Hf -0.058 2.814 2.482", "O 3.444 1.074 -1.033", "Zr 2.687 2.714 0.179", "Hf 0.020 2.760 -2.690"]}, "notes_on_the_results": {"doubts": ["From 2 of its places all or part of the flat wall leant or moved, as it relaxed or in the search for lower forms.", "At its lowest place the wall is partway through a step. Holding it there costs more for a larger area, so the binding depends on the defects' spacing.", "Band 1 has a well on its way. Between its images the highest climbs, upwards and downwards, are 0.12 and 0.54 eV in r²SCAN+rVV10, while the other values count only its top and its ends."]}, "run_times": ["r²SCAN+rVV10 relaxation of the unit cell in our DFT code, with starts or steps proposed by the learned potential PET-MAD, and its Berry phases (12 atoms): 55 s on 8 vCPUs (AMD EPYC).", "r²SCAN+rVV10 relaxations and elastic bands of a clean wall in our DFT code, with starts or steps proposed by the learned potential PET-MAD (108 atoms): 3,581 s on 8 vCPUs (AMD EPYC).", "r²SCAN+rVV10 single points in our DFT code, with a search for lower electronic states (108 atoms): 784 s on 8 vCPUs (AMD EPYC).", "r²SCAN+rVV10 relaxations and elastic bands of the clean wall in the defect's cell, in our DFT code, with starts or steps proposed by the learned potential PET-MAD (216 atoms): 1,965 s on 32 vCPUs (AMD EPYC).", "r²SCAN+rVV10 relaxations of the defect with the wall at one place, in our DFT code, with starts or steps proposed by the learned potential PET-MAD, 6 runs (215 atoms): 357 to 1,394 s each on 16 vCPUs (AMD EPYC, Intel Xeon).", "r²SCAN+rVV10 relaxations in our DFT code, where the defect's forms at the wall's places differed, from each other's (215 atoms): 1,369 s on 16 vCPUs (AMD EPYC).", "a search by the learned potential PET-MAD for forms of the defect with one anion moved far, and r²SCAN+rVV10 relaxations in our DFT code of any low ones, 6 runs (215 atoms): 298 to 606 s each on 16 vCPUs (AMD EPYC, Intel Xeon).", "r²SCAN+rVV10 elastic bands of one step of the wall, in our DFT code, with starts or steps proposed by the learned potential PET-MAD, 2 runs (215 atoms): 2,665 to 3,876 s each on 16 vCPUs (AMD EPYC).", "r²SCAN+rVV10 single points in our DFT code, with a search for lower electronic states, 2 runs (215 to 216 atoms): 1,004 to 2,115 s each on 16 vCPUs (AMD EPYC).", "r²SCAN relaxation of the unit cell in our DFT code, with starts or steps proposed by the learned potential PET-MAD, and its Berry phases (12 atoms): 61 s on 8 vCPUs (AMD EPYC).", "r²SCAN single points in our DFT code, with a search for lower electronic states, 2 runs (215 to 216 atoms): 987 to 1,870 s each on 16 vCPUs (AMD EPYC).", "PBEsol relaxation of the unit cell in our DFT code, with starts or steps proposed by the learned potential PET-MAD, and its Berry phases (12 atoms): 62 s on 8 vCPUs (AMD EPYC).", "PBEsol single points in our DFT code, with a search for lower electronic states, 2 runs (215 to 216 atoms): 329 to 464 s each on 16 vCPUs (AMD EPYC, Intel Xeon).", "LDA relaxation of the unit cell in our DFT code, with starts or steps proposed by the learned potential PET-MAD, and its Berry phases (12 atoms): 55 s on 8 vCPUs (AMD EPYC).", "LDA single points in our DFT code, with a search for lower electronic states, 2 runs (215 to 216 atoms): 239 to 526 s each on 16 vCPUs (AMD EPYC).", "HSE06 relaxation of the unit cell in our DFT code, with starts or steps proposed by the learned potential PET-MAD (12 atoms): 60 s on 8 vCPUs (AMD EPYC).", "HSE06 single points in our DFT code, with a search for lower electronic states, 2 runs (215 to 216 atoms): 147 to 188 s each on one H200."]}